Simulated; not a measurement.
{"formula": "Ag2MgGeSe4", "space_group": "I-4", "property": "Bader charges", "method": {"name": "r²SCAN+rVV10, with Bader's analysis of the density", "program": "our DFT code", "known_error": "In our tests on over 100 crystals, our DFT code's and VASP's mean charges of an element differed by 0.01 e in the median, and by about 0.3 e at most, in perchlorates, where our DFT code's match a calculation with all the electrons."}, "notes": ["A Bader charge is not an oxidation state: in a salt it's usually smaller, and in an alloy it also counts how the atoms share the space.", "Our own script averages the atoms' charges, and gives any maximum of the density on a bond between two like atoms of a non-metal or metalloid to those atoms.", "The remaining notes are on the crystal's structure and ground state.", "r²SCAN+rVV10 puts Cu's and Ag's filled d levels too high, so such a compound's gap is typically 0.6 to 1.1 eV too narrow, and can close."], "structure": {"cell": {"a": 6.003, "c": 11.291}, "sites": [["Ag", "2a", 0, 0, 0], ["Ag", "2c", 0, 0.5, 0.25], ["Mg", "2b", 0, 0, 0.5], ["Ge", "2d", 0, 0.5, 0.75], ["Se", "8g", 0.2251, 0.2666, 0.63]], "relaxed_in": "r²SCAN+rVV10", "starting_structure": "a calculated one from the Alexandria database"}, "values": {"mean_charges_e": {"Ag": 0.34, "Mg": 1.64, "Ge": 1.06, "Se": -0.84}, "mean_basin_volumes_Å3": {"Ag": 23.6, "Mg": 6.8, "Ge": 15.9, "Se": 33.4}}, "ground_state": {"method": "r²SCAN+rVV10", "program": "our DFT code", "energy_above_hull_meV_per_atom": 29, "magnetic_order": "none"}, "run_times": {"this_property": ["Our DFT code, r²SCAN+rVV10 single point with Bader charges (8 atoms, 200 k-points): 44 s on 4 vCPUs (Intel Xeon)."]}}